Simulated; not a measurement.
{"formula": "ScSbTe3", "space_group": "Pnma", "property": "refractive index and optical absorption", "method": {"name": "r²SCAN+rVV10 by independent particles, moved to HSE06's gap, without excitons, local fields, phonons or spin–orbit coupling", "program": "dft", "known_error": "In our tests on 54 crystals with direct gaps over 1.2 eV, it missed the refractive index measured below the gap by 3% on average, while Abbe numbers were about a quarter too high, and absorption near the edge was often only half the measured."}, "notes": ["Local fields would lower the index and the absorption most for light polarised perpendicular to its chains. If p, d or f levels of Sb and Te form a band edge, spin–orbit coupling mixes them, which can brighten a weak or forbidden transition, though not one that parity forbids, and can shrink the spread between polarisations.", "The onsets share the error of HSE06's gap. In our tests on 150 semiconductors to which it gave 1 to 4 eV, HSE06 missed the measured gap by 0.3 eV on average, and was up to about 1 eV too narrow in ionic ones.", "Coordinates of k are in the reciprocal axes of the conventional cell.", "The remaining notes are on the crystal's structure and ground state.", "Without spin–orbit coupling, a narrow gap in r²SCAN+rVV10 of a compound of Sb, Te, Hg or Tl can be too wide as well as too narrow.", "With spin–orbit coupling a gap in r²SCAN+rVV10 is usually too narrow, so it needn't be nearer the real one than the gap without."], "caution": "Some of these results are doubtful; see the notes after them.", "values": {"refractive_index_at_long_wavelengths": 3.61, "electronic_permittivity": 13.0, "refractive_index_at_589_nm": 4.82, "refractive_index_at_589_nm_by_polarisation": {"along a": 4.23, "along b": 5.26, "along c": 4.96}, "birefringence_at_long_wavelengths": 0.181, "birefringence_at_589_nm": 1.027, "abbe_number": null, "onset_of_direct_absorption_at_1_per_μm_eV": 1.33, "onset_above_band_gap_eV": 0.18, "onset_of_direct_absorption_at_10_per_μm_eV": 1.9, "direct_absorption_at_589_nm_per_μm": 25, "efficiency_of_an_ideal_solar_cell_0.5_μm_thick_by_direct_absorption_percent": 28.8}, "structure": {"cell": {"a": 10.54, "b": 4.187, "c": 14.708}, "sites": [["Sc", "4c", 0.1518, 0.25, 0.0357], ["Sb", "4c", 0.047, 0.25, 0.6447], ["Te", "4c", 0.1666, 0.25, 0.4688], ["Te", "4c", 0.2885, 0.25, 0.2102], ["Te", "4c", 0.4944, 0.25, 0.6212]], "relaxed_in": "r²SCAN+rVV10", "starting_structure": "a calculated one from the Alexandria database"}, "ground_state": {"method": "r²SCAN+rVV10", "program": "dft", "energy_above_hull_meV_per_atom": 21, "magnetic_order": "none"}, "notes_on_the_results": {"notes": ["Every transition is moved up by 0.29 eV, which makes the least direct gap 1.18 eV, as in HSE06. The band gap in HSE06 is 1.15 eV, and without phonons nothing is absorbed between the two.", "The transition across r²SCAN+rVV10's least direct gap, at a point near k = (0.27, 0, 0), is weak: its Kane energy 2|p|²/m is 0.18 eV, as a mean over polarisations (0.00 along a, 0.00 along b and 0.54 along c). The first transition at that point whose mean Kane energy is 1 eV or more lies 0.89 eV higher.", "Some polarisation reaches 1 per μm at 1.31 eV, and at 1.41 eV all of them do, a spread of 0.10 eV. By axis, it is first reached at 1.31 eV along a, 1.41 eV along b and 1.37 eV along c.", "Up to 8 eV, the mean ε₂, smoothed, has a peak of 20 at 2.8 eV.", "Light of 589 nm lies above the direct gap, so the index there is the real part of a complex one, which we haven't tested and which can change fast with the wavelength. The mean index doesn't rise from 656 nm to 486, where it is 4.49 and 4.43, so it has no Abbe number.", "Sunlight (AM1.5G) offers 42.4 mA/cm² above the band gap of 1.15 eV, of which a film 500 nm thick on a mirror, with no reflection at its front, absorbs 36.6. With only the radiative loss of a perfect absorber with that gap, a film's efficiency would be 28.8%.", "Spin–orbit coupling, which is left out, narrows the least direct gap by 0.20 eV, and may move the onsets by as much.", "The remaining notes are on the crystal's structure and ground state.", "The ground state's band edges weren't searched for again with spin–orbit coupling, so its gap with that may be too wide."]}, "run_times": {"this_property": ["HSE06 single point with band energies (20 atoms, 24 k-points, bands at 5 k-points): 43 s on 32 vCPUs (Intel Xeon).", "r²SCAN+rVV10 single point with independent-particle optics, 2 runs (20 atoms, 60 k-points): 29 s (1 k-point for the optics, 53 empty bands) and 11 min (132 empty bands) on 16 vCPUs (AMD EPYC).", "Together these used 3.5 vCPU-hours."]}}